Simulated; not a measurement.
{"formula": "Zn3BeS4", "space_group": "I-42m", "property": "surface energy and band edges", "of": {"face": "(1 1 0)", "terminations": ["S, with 2 Zn at 0.13 Å beneath it as cut", "ZnBeS2, with S at 1.73 Å beneath it as cut"]}, "method": {"name": "r²SCAN on a slab, with HSE06 for the band edges that are marked so", "program": "dft", "known_error": "In our tests on ten faces, ionisation energies were on average 0.4 eV off in HSE06 and 0.8 in r²SCAN, and up to 1.1 and 1.7 too low (MgO), and seven faces' affinities 0.3 and 0.4 eV off on average, and up to 0.9 and 1.2; the surface energy is untested."}, "notes": ["The cut breaks 7.7 Zn–S (2.32 to 2.34 Å) and 2.6 Be–S (2.13 Å) bonds per nm², for the two new faces together.", "The slab's two sides differ, so its energy and stress are their means, and any pair of numbers is in the order of the terminations.", "The slab is bare and stoichiometric. A learned potential (PET-OMat) chose its cut and starting positions, from which r²SCAN relaxed it, with its middle held. A reconstruction may have been missed.", "The remaining notes are on the crystal's structure and ground state.", "The gap in r²SCAN is typically 20 to 30% too narrow, by our tests."], "structure": {"cell": {"a": 5.262, "c": 10.485}, "sites": [["Zn", "2a", 0, 0, 0], ["Zn", "4d", 0, 0.5, 0.25], ["Be", "2b", 0, 0, 0.5], ["S", "8i", 0.2329, 0.2329, 0.382]], "relaxed_in": "r²SCAN", "starting_structure": "a calculated one from the Alexandria database", "slab": {"atoms": 40, "thickness_A": 18.6, "surface_cell": {"a": 6.43, "b": 6.43, "gamma": 109.3}}}, "values": {"mean_surface_energy_J_per_m2": 0.58, "ionisation_energy_eV": [6.36, 6.48], "electron_affinity_eV": [2.99, 3.11], "ionisation_energy_hse06_eV": [6.77, 6.91], "electron_affinity_hse06_eV": [2.77, 2.91], "mean_tensile_surface_stress_averaged_over_directions_N_per_m": 0.3, "outer_atoms_move_out_from_slab_middle_A": [{"S": 0.1}, {"S": 0.13, "Zn": -0.4, "Be": -0.43}]}, "ground_state": {"method": "r²SCAN", "program": "dft", "energy_above_hull_meV_per_atom": 12, "magnetic_order": "none"}, "run_times": {"this_property": ["The learned potential PET-OMat, first guess at the structure, which DFT may not use (8 atoms): 7 s on 4 vCPUs (AMD EPYC).", "The learned potential PET-OMat, screening and relaxations of candidate slabs, 3 runs (at most 128 atoms): from 34 s (1 face) to 4.8 min (13 faces) on 16 vCPUs, summing to 6.2 min.", "r²SCAN relaxation in a fixed cell, 6 runs (cell with vacuum): from 11 s (24 atoms, 16 k-points, 3 steps) to 58 s (72 atoms, 8 k-points, 5 steps) on 16 vCPUs (AMD EPYC), summing to 2.5 min.", "r²SCAN single point, 4 runs (cell with vacuum): from 18 s (40 atoms, 16 k-points) to 1.7 min (72 atoms, 8 k-points) on 16 vCPUs (AMD EPYC), summing to 2.8 min.", "r²SCAN single point, 9 runs: from 9 s (8 atoms, 80 k-points) to 46 s (32 atoms, 16 k-points, cell with vacuum) on 4 vCPUs (AMD EPYC), summing to 3.3 min.", "r²SCAN single point with band energies, 3 runs (cell with vacuum): from 34 s (32 atoms, 16 k-points, bands at 28 k-points) to 1.8 min (72 atoms, 8 k-points, bands at 18 k-points) on 16 vCPUs (AMD EPYC), summing to 3.2 min.", "r²SCAN single point with band energies, 2 runs (8 atoms, bands at 1 k-point): 6 s (32 k-points) and 6 s (75 k-points) on 4 vCPUs (AMD EPYC).", "HSE06 single point with band energies (8 atoms, 32 k-points, bands at 1 k-point): 9 s on 16 vCPUs (AMD EPYC).", "HSE06 single point, 3 runs (cell with vacuum): from 61 s (24 atoms, 4 k-points) to 8.1 min (48 atoms, 3 k-points) on 16 vCPUs (AMD EPYC), summing to 12 min.", "Together these used 7.3 vCPU-hours.", "These runs were for 3 cuts of its faces together."]}}